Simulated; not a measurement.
{"formula": "Co7Ir3", "space_group": "Amm2", "property": "relaxed structure and formation energy", "method": {"name": "r²SCAN", "program": "dft", "known_error": "On magnetic metals in our tests, it missed measured formation enthalpies by 0.08 eV per atom and volumes by 2% on average. Its competing phases and elements may have used one too. Put on one zero, their energies agreed within 0.13 meV per atom in nine of ten, but about one magnetic run in fifty ended in another state."}, "notes": ["A learned potential took the relaxation's first steps, and DFT finished it. No distortion of lower symmetry was looked for, except any that an order of spins or orbitals brings, so the crystal may be unstable against one.", "The values with spin–orbit coupling rest on a further run, with no atom moved and the spins started along c. All the others leave it out.", "The hull is built from a list of measured and predicted phases of these elements, in the same method. Most of those were relaxed by a learned potential and then loosely by DFT, which in a few left the potential's cell as it was.", "In our tests the cohesive energies of 22 transition metals missed by 0.4 eV per atom on average, and a compound carries its elements' errors in proportion.", "The states at the Fermi level are averaged over about 0.1 eV.", "A label such as Co1 counts that element's sites, in the structure's order.", "The formation energy is relative to ferromagnetic fcc Co (lower in r²SCAN than its usual form) and fcc Ir.", "Our list of phases has no other structure of this formula, so none was compared.", "r²SCAN puts the magnetic metals Cr, Fe and Co too low in energy beside many of their compounds, so one that has been made can seem unstable, most of all where that element is among its competing phases. In our tests, the formation energies of CoSb, Co₂P, Zr₂Co, HfCo₂, FeGe, FeSi and Cr₃Si lay about 0.1 to 0.2 eV per atom above measured ones, but those of Pt's alloys with Cr or Fe (CrPt₃, FePt, FePt₃ and Fe₃Pt) lay about as far below.", "r²SCAN can give a metal moments that are too large, or that the real one lacks, and can choose the wrong order."], "values": {"formation_energy_eV_per_atom": 0.053, "energy_above_hull_meV_per_atom": 53, "cohesive_energy_eV_per_atom": 5.39, "band_gap_eV": 0.0, "states_at_fermi_level_per_eV_per_atom": 0.92, "unenhanced_sommerfeld_coefficient_mJ_per_K2_per_mol_of_atoms": 2.17, "density_g_per_cm3": 13.59, "volume_Å3_per_atom": 12.09, "magnetic_order": "ferromagnetic", "kind_of_order_is_decided_in_this_method": true, "net_moment_μB_per_formula_unit": 15.09, "formation_energy_with_spin_orbit_eV_per_atom": 0.049, "band_gap_with_spin_orbit_eV": 0.0, "states_at_fermi_level_with_spin_orbit_per_eV_per_atom": 0.95, "dimensions_of_bonding": 3, "is_polar": true, "nearest_neighbours_Å": {"Co–Co": 2.47, "Co–Ir": 2.56}, "neighbours": {"Co1 and Co6": "6 Co at 2.53 to 2.66 Å and 6 Ir at 2.58 to 2.66 Å [cuboctahedron]", "Co2, Co4, Co5 and Co7": "10 Co at 2.47 to 2.58 Å and 2 Ir at 2.56 to 2.57 Å [cuboctahedron]", "Co3": "8 Ir (4 at 2.58, 2 at 2.63 and 2 at 2.64 Å) and 4 Co (2 at 2.65 and 2 at 2.66 Å) [cuboctahedron]", "Ir1 and Ir2": "10 Co at 2.56 to 2.64 Å and 2 Ir at 2.63 to 2.65 Å [cuboctahedron]", "Ir3": "8 Co (4 at 2.58, 2 at 2.65 and 2 at 2.66 Å) and 4 Ir (2 at 2.63 and 2 at 2.65 Å) [cuboctahedron]"}, "lowest_mixture_of_other_formulas": [{"formula": "Co", "share_of_atoms": 0.7}, {"formula": "Ir", "share_of_atoms": 0.3}], "energy_above_that_mixture_meV_per_atom": 53}, "structure": {"cell": {"a": 3.653, "b": 3.636, "c": 18.2}, "sites": [["Co", "2a", 0, 0, 0], ["Co", "2a", 0, 0, 0.1902], ["Co", "2a", 0, 0, 0.3936], ["Co", "2a", 0, 0, 0.597], ["Co", "2b", 0.5, 0, 0.0984], ["Co", "2b", 0.5, 0, 0.288], ["Co", "2b", 0.5, 0, 0.6901], ["Ir", "2a", 0, 0, 0.789], ["Ir", "2b", 0.5, 0, 0.4985], ["Ir", "2b", 0.5, 0, 0.8941]], "relaxed_in": "r²SCAN", "before_relaxation": {"source": "a calculated one from the Alexandria database", "space_group": "Amm2", "cell": {"a": 3.643, "b": 3.645, "c": 18.104}, "sites": [["Co", "2a", 0, 0, 0], ["Co", "2a", 0, 0, 0.1911], ["Co", "2a", 0, 0, 0.3946], ["Co", "2a", 0, 0, 0.5982], ["Co", "2b", 0.5, 0, 0.0991], ["Co", "2b", 0.5, 0, 0.2897], ["Co", "2b", 0.5, 0, 0.6908], ["Ir", "2a", 0, 0, 0.7905], ["Ir", "2b", 0.5, 0, 0.4991], ["Ir", "2b", 0.5, 0, 0.895]]}}, "notes_on_the_results": {"notes": ["The relaxed crystal is itself among the listed phases, one from Alexandria."]}, "run_times": {"relaxation_and_ground_state": ["The learned potential PET-OMat, first guess at the structure, which DFT may not use (10 atoms): 9 s on 4 vCPUs (AMD EPYC).", "r²SCAN single point, 24 runs (10 atoms): from 11 s (432 k-points, light settings) to 3.0 min (720 k-points, spin-polarised) on 4 vCPUs, summing to 26 min.", "r²SCAN single point, 21 runs (spin-polarised): from 15 s (10 atoms, 480 k-points, light settings) to 89 s (20 atoms, 216 k-points, light settings) on 16 vCPUs, summing to 15 min.", "r²SCAN single point, 5 runs (20 atoms, spin-polarised, light settings): from 5 s to 7 s (both of those: 240 k-points) on one H100 GPU, summing to 27 s.", "r²SCAN relaxation, 2 runs (spin-polarised, 7 steps): 36 s (10 atoms, 360 k-points) and 1.7 min (20 atoms, 180 k-points) on 16 vCPUs (AMD EPYC).", "r²SCAN single point (10 atoms, 432 k-points, spin-polarised, light settings): 2.0 min on 4 vCPUs (AMD EPYC 9R45).", "r²SCAN relaxation, with its SCF unconverged (10 atoms, 280 k-points, spin-polarised): 6.2 min on 4 vCPUs (AMD EPYC 9R45).", "r²SCAN relaxation (10 atoms, 280 k-points, spin-polarised, 8 steps): 4.8 min on one H100 GPU.", "r²SCAN single point with band energies (10 atoms, 720 k-points, bands at 321 k-points, spin-polarised): 2.4 min on 4 vCPUs (AMD EPYC 9R45).", "r²SCAN single point with density of states (10 atoms, 216 k-points, 1,728-point k-mesh for the density of states, spin-polarised): 91 s on 4 vCPUs (Intel Xeon 6975P-C).", "r²SCAN+SOC single point with density of states (10 atoms, 216 k-points, 1,728-point k-mesh for the density of states): 6.6 min on 16 vCPUs (AMD EPYC).", "Together these used 8.8 vCPU-hours and 5.3 min of an H100."]}}